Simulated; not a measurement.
{"formula": "BaCa2PbI8", "space_group": "P2/m", "property": "Bader charges", "method": {"name": "r²SCAN+rVV10, with Bader's analysis of the density", "program": "our DFT code", "known_error": "In our tests on over 100 crystals, our DFT code's and VASP's mean charges of an element differed by 0.01 e in the median, and by about 0.3 e at most, in perchlorates, where our DFT code's match a calculation with all the electrons."}, "notes": ["Sites are numbered by element in the order of the structure's list, and are given only where an element's atoms differ by 0.05 e or more.", "A Bader charge is not an oxidation state: in a salt it's usually smaller, and in an alloy it also counts how the atoms share the space.", "Our own script averages the atoms' charges, and gives any maximum of the density on a bond between two like atoms of a non-metal or metalloid to those atoms.", "The values leave out spin–orbit coupling.", "The remaining notes are on the crystal's structure and ground state.", "Without spin–orbit coupling, the gap in r²SCAN+rVV10 of a halide of Tl or Pb is typically about 10% too narrow.", "With spin–orbit coupling a gap in r²SCAN+rVV10 is usually too narrow, so it needn't be nearer the real one than the gap without."], "values": {"mean_charges_e": {"Ba": 1.51, "Ca": 1.54, "Pb": 1.05, "I": -0.7}, "charges_of_unlike_sites_e": {"I1": -0.77, "I2": -0.7, "I3": -0.68}, "mean_basin_volumes_Å3": {"Ba": 29.1, "Ca": 14.9, "Pb": 26.9, "I": 54.6}}, "structure": {"cell": {"a": 7.257, "b": 9.453, "c": 7.728, "beta": 90.05}, "sites": [["Ba", "1a", 0, 0, 0], ["Ca", "2l", 0.5, 0.2557, 0.5], ["Pb", "1b", 0, 0.5, 0], ["I", "2m", 0.2624, 0, 0.6341], ["I", "2n", 0.2513, 0.5, 0.6489], ["I", "4o", 0.2668, 0.2636, 0.1602]], "relaxed_in": "r²SCAN+rVV10", "starting_structure": "a calculated one from the Alexandria database"}, "ground_state": {"method": "r²SCAN+rVV10", "program": "our DFT code", "energy_above_hull_meV_per_atom": 65, "magnetic_order": "none"}, "run_times": {"this_property": ["Our DFT code, r²SCAN+rVV10 single point with Bader charges (12 atoms, 72 k-points): 22 s on 16 vCPUs (Intel Xeon)."]}}